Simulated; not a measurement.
{"formula": "TiSbSe4", "space_group": "C2/m", "property": "Bader charges", "method": {"name": "r²SCAN+rVV10, with Bader's analysis of the density", "program": "our DFT code", "known_error": "In our tests on over 100 crystals, our DFT code's and VASP's mean charges of an element differed by 0.01 e in the median, and by about 0.3 e at most, in perchlorates, where our DFT code's match a calculation with all the electrons."}, "notes": ["Sites are numbered by element in the order of the structure's list, and are given only where an element's atoms differ by 0.05 e or more.", "A Bader charge is not an oxidation state: in a salt it's usually smaller, and in an alloy it also counts how the atoms share the space.", "Our own script averages the atoms' charges, and gives any maximum of the density on a bond between two like atoms of a non-metal or metalloid to those atoms.", "Electrons between the atoms, as in an electride, count as an atom's unless the density has a maximum there.", "The values leave out spin–orbit coupling."], "values": {"mean_charges_e": {"Ti": 1.73, "Sb": 1.16, "Se": -0.72}, "charges_of_unlike_sites_e": {"Se1": -0.66, "Se2": -0.79}, "mean_basin_volumes_Å3": {"Ti": 9.8, "Sb": 18.9, "Se": 30.0}}, "structure": {"cell": {"a": 13.836, "b": 3.693, "c": 6.602, "beta": 118.28}, "sites": [["Ti", "2a", 0, 0, 0], ["Sb", "2d", 0, 0.5, 0.5], ["Se", "4i", 0.1285, 0, 0.8182], ["Se", "4i", 0.3775, 0, 0.7231]], "relaxed_in": "r²SCAN+rVV10", "starting_structure": "a calculated one from the Alexandria database"}, "ground_state": {"method": "r²SCAN+rVV10", "program": "our DFT code", "energy_above_hull_meV_per_atom": 38, "magnetic_order": "none"}, "run_times": {"this_property": ["Our DFT code, r²SCAN+rVV10 single point with Bader charges (6 atoms, 648 k-points): 14 s on 16 vCPUs (AMD EPYC)."]}}